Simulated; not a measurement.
{"formula": "TiTaMo", "space_group": "C2/m", "property": "electric field gradients and quadrupole couplings", "method": {"name": "r²SCAN", "program": "dft", "known_error": "In our tests on 74 crystals, 83 quadrupole couplings of various elements lay typically 10% from the measured ones, and within 25% four times in five, though small ones can be far off."}, "notes": ["The gradients are for atoms at rest. Vzz is the tensor's principal value of largest size. A coupling is the size of eQVzz/h, for the isotope's tabulated quadrupole moment Q (Stone, IAEA, INDC(NDS)-0833, 2021).", "Spin–orbit coupling is left out, which can move the gradients at and beside Ta. In our tests it moved some heavy elements' by next to nothing, and Bi's in Bi₂Se₃ by over half."], "caution": "Some of these results are doubtful; see the notes after them.", "structure": {"cell": {"a": 9.747, "b": 4.486, "c": 5.582, "beta": 124.79}, "sites": [["Ti", "4i", 0.0193, 0, 0.2653], ["Ta", "4i", 0.3258, 0, 0.8976], ["Mo", "4i", 0.3398, 0, 0.4148]], "relaxed_in": "r²SCAN", "starting_structure": "a calculated one from the Open Quantum Materials Database"}, "values": {"sites": {"Ti": {"Vzz_1e21_V_per_m2": 1.22, "asymmetry": 0.04, "Vzz_axis": "towards a neighbouring Ti", "isotope": "49Ti", "quadrupole_coupling_size_MHz": 7.28, "highest_NQR_line_MHz": 1.56}, "Ta": {"Vzz_1e21_V_per_m2": -1.55, "asymmetry": 0.37, "isotope": "181Ta", "quadrupole_coupling_size_MHz": 119, "highest_NQR_line_MHz": 25.1}, "Mo": {"Vzz_1e21_V_per_m2": -1.18, "asymmetry": 0.43, "isotope": "95Mo", "quadrupole_coupling_size_MHz": 0.629, "highest_NQR_line_MHz": 0.183}}}, "ground_state": {"method": "r²SCAN", "program": "dft", "energy_above_hull_meV_per_atom": 7, "magnetic_order": "none"}, "notes_on_the_results": {"notes": ["At Ta and Mo, a coarser mesh of k-points may change the gradient by up to a quarter, or by 0.04 × 10²¹ V/m² where it is small."]}, "run_times": {"this_property": ["r²SCAN single point with electric field gradients, 2 runs (6 atoms): 16 s (1,944 k-points) and 25 s (3,888 k-points) on 16 vCPUs (AMD EPYC)."]}}